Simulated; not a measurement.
{"formula": "Y3RuGa3Si2", "space_group": "P-62m", "property": "optical response and colour of a metal", "method": {"name": "r²SCAN", "program": "dft", "known_error": "In our tests on 21 metals, its reflectance near 633 nm missed the measured one by 4 percentage points in the median, but by 19 to 28 in copper, TiN and AuAl₂, and in an earlier test by 38 in VN."}, "notes": ["The spectrum is that of independent particles, without local fields or spin–orbit coupling. The free electrons' damping isn't calculated, but taken as 0.1 eV. The transitions between bands are smeared by 0.1 eV, and their lifetimes, which would smooth peaks and dips, are left out.", "A reflectance is a flat surface's at normal incidence, and the colour is that of its mirror reflection in daylight. They and ε are means over polarisations. The film is free-standing and has that mean ε, and the sunlight is AM1.5G. The sphere is far smaller than the wavelength, and a value for a range is a mean over photon energy. The dip is the lowest clear local minimum from 390 to 750 nm, and its place is only rough.", "The lowest plasmon is taken as the first energy at which ε₁ rises through zero with an ε₂ under 2, or under 5 if that zero is sharp. The strongest peak of energy loss can lie far higher. Over 8 eV ε₁ often grazes zero, so the plasmon can be many eV wide, and another zero could have counted. Its energy hasn't been tested against measurement."], "structure": {"cell": {"a": 6.882, "c": 4.226}, "sites": [["Y", "3f", 0.4164, 0, 0], ["Ru", "1a", 0, 0, 0], ["Ga", "3g", 0.7678, 0, 0.5], ["Si", "2d", "1/3", "2/3", 0.5]], "relaxed_in": "r²SCAN", "starting_structure": "a calculated one from the Alexandria database"}, "values": {"unscreened_plasma_energy_of_free_electrons_eV": 2.49, "least_unscreened_plasma_energy_over_polarisations_eV": 2.32, "polarisation_of_plasmon_and_onset": "along c", "lowest_plasmon_eV": 14.96, "interband_onset_eV": null, "reflectance_percent": {"450 nm": 54, "550 nm": 45, "633 nm": 47, "650 nm": 47}, "permittivity_at_633_nm": {"ε1": 11, "ε2": 18}, "dip_in_reflectance": {"wavelength_nm": 540, "reflectance_percent": 45}, "interband_ε2": {"0.5 eV": 15, "0.75 eV": 21, "1 eV": 18, "1.25 eV": 21, "1.5 eV": 21, "2 eV": 18, "3 eV": 23, "5 eV": 10}, "colour_CIELAB": {"L*": 74, "a*": 4, "b*": -7, "C*": 8}, "sunlight_absorbed_by_an_opaque_piece_percent": 50, "daylight_through_a_10_nm_film_percent": 23, "width_of_hyperbolic_range_eV": 0.0, "absorption_of_a_small_sphere_in_water_um2_per_um3": {"400 to 700 nm": 9.0, "700 to 1350 nm": 3.7}, "mean_interband_ε2_from_800_to_2500_nm": 19}, "ground_state": {"method": "r²SCAN", "program": "dft", "energy_above_hull_meV_per_atom": 102, "magnetic_order": "none"}, "notes_on_the_results": {"notes": ["The free electrons' plasma energy is 2.49 eV (2.3 across c and 2.8 along c). The plasmon is given for light polarised along c, where the crystal conducts best. That polarisation's ε₁ first rises through zero at 0.53 eV, but with an ε₂ of 18 that is too damped to count as a plasmon. The lowest zero that is sharp, or has little loss, is the plasmon at 14.96 eV.", "Up to 8 eV, the mean ε₂ of the transitions between bands has local peaks of 23 at 1.6 eV and 26 at 2.8 eV. For light polarised along c, the ε₂ of the transitions between bands is already over 1 at 0.3 eV, the lowest energy that is looked at, so no onset is given. A clear window, in which it stays under 1 just above the plasmon, is looked for only where the plasmon lies under 5 eV.", "At 633 nm, depending on the polarisation, it reflects 48% across c and 44% along c, a contrast of 4 points.", "The absorption of a small sphere of it in water has no strong, clear peak between 0.5 and 5 eV, but rises to 50 μm² per μm³ by 5 eV. The sphere's plasmon needs ε₁ near −3.5 and a small ε₂.", "From 4.52 eV to 5.03 eV, ε₁ is negative for one polarisation and positive for another, and that is the widest of several such stretches. But to count as hyperbolic it has to be larger in size than ε₂ in both, and no such range is 0.05 eV wide. Within that stretch it comes nearest at 4.76 eV, where ε is −6.6 + 12i across c and 3.3 + 9.2i along c."]}, "run_times": {"this_property": ["r²SCAN single point with independent-particle optics (9 atoms, 490 k-points, 121 bands, k·p interpolation between the k-points): 96 s on 4 vCPUs (Intel Xeon)."]}}